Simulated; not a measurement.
{"formula": "WMo5", "space_group": "C2/m", "property": "relaxed structure and formation energy", "method": {"name": "r²SCAN", "program": "dft", "known_error": "On alloys and other crystals with few anions or none in our tests, it missed measured formation enthalpies by 0.05 eV per atom and volumes by 1.5% on average. Its competing phases and elements may have used any of our builds. Put on one zero, their energies agreed within 0.13 meV per atom in nine of ten, but about one magnetic run in fifty ended in another state."}, "notes": ["A learned potential took the relaxation's first steps, and DFT finished it. No distortion of lower symmetry was looked for, except any that an order of spins or orbitals brings, so the crystal may be unstable against one.", "The values with spin–orbit coupling rest on a further run, with no atom moved. All the others leave it out.", "The hull is built from a list of measured and predicted phases of these elements, in the same method. Most of those were relaxed by a learned potential and then loosely by DFT, which in a few left the potential's cell as it was.", "In our tests the cohesive energies of 22 transition metals missed by 0.4 eV per atom on average, and a compound carries its elements' errors in proportion.", "The states at the Fermi level are averaged over about 0.1 eV.", "A label such as Mo1 counts that element's sites, in the structure's order.", "The formation energy is relative to bcc W and bcc Mo."], "values": {"formation_energy_eV_per_atom": 0.003, "energy_above_hull_meV_per_atom": 6, "cohesive_energy_eV_per_atom": 6.02, "band_gap_eV": 0.0, "states_at_fermi_level_per_eV_per_atom": 0.53, "unenhanced_sommerfeld_coefficient_mJ_per_K2_per_mol_of_atoms": 1.26, "density_g_per_cm3": 11.71, "volume_Å3_per_atom": 15.68, "magnetic_order": "none", "formation_energy_with_spin_orbit_eV_per_atom": 0.007, "band_gap_with_spin_orbit_eV": 0.0, "states_at_fermi_level_with_spin_orbit_per_eV_per_atom": 0.53, "dimensions_of_bonding": 3, "is_polar": false, "nearest_neighbours_Å": {"Mo–Mo": 2.73, "W–Mo": 2.73}, "neighbours": {"W": "12 Mo (8 at 2.73 and 4 at 3.15 Å) and 2 W at 3.15 Å", "Mo1": "12 Mo (8 at 2.73, 2 at 3.15 and 2 at 3.16 Å) and 2 W at 3.15 Å", "Mo2": "11 Mo (6 at 2.73, 4 at 3.15 and 1 at 3.16 Å) and 3 W (2 at 2.73 and 1 at 3.15 Å)", "Mo3": "12 Mo (6 at 2.73, 4 at 3.15 and 2 at 3.16 Å) and 2 W at 2.73 Å"}, "lowest_mixture_of_other_formulas": [{"formula": "Mo", "share_of_atoms": 0.667}, {"formula": "WMo", "space_group": "Pm-3m", "share_of_atoms": 0.333, "formation_energy_eV_per_atom": -0.008, "structure_is_from": "OQMD"}], "energy_above_that_mixture_meV_per_atom": 6}, "structure": {"cell": {"a": 9.973, "b": 3.153, "c": 6.307, "beta": 108.43}, "sites": [["W", "2a", 0, 0, 0], ["Mo", "2c", 0, 0, 0.5], ["Mo", "4i", 0.333, 0, 0.1667], ["Mo", "4i", 0.3336, 0, 0.6666]], "relaxed_in": "r²SCAN", "before_relaxation": {"source": "a calculated one from the Alexandria database", "space_group": "C2/m", "cell": {"a": 10.006, "b": 3.172, "c": 6.345, "beta": 108.48}, "sites": [["W", "2a", 0, 0, 0], ["Mo", "2c", 0, 0, 0.5], ["Mo", "4i", 0.333, 0, 0.1668], ["Mo", "4i", 0.3336, 0, 0.6665]]}}, "notes_on_the_results": {"notes": ["Another structure of this formula, one from Alexandria in space group Cmmm, is level with the crystal, and has nearly the same volume.", "No lower state came from starting with parallel spins."]}, "run_times": {"relaxation_and_ground_state": ["The learned potential PET-MAD, first guess at the structure, which DFT may not use (6 atoms): 11 s on 4 vCPUs (AMD EPYC).", "r²SCAN single point, 5 runs (6 atoms): from 12 s (108 k-points, spin-polarised) to 23 s (392 k-points, spin-polarised, light settings) on 4 vCPUs (Intel Xeon), summing to 88 s.", "r²SCAN relaxation, 2 runs (6 atoms): 10 s (432 k-points, 6 steps) and 10 s (972 k-points, 5 steps) on 16 vCPUs.", "r²SCAN single point with band energies (6 atoms, 540 k-points, bands at 614 k-points): 8 s on 16 vCPUs (AMD EPYC).", "r²SCAN single point with density of states (6 atoms, 225 k-points, 1,800-point k-mesh for the density of states): 26 s on 16 vCPUs (Intel Xeon).", "r²SCAN+SOC single point with density of states (6 atoms, 225 k-points, 1,800-point k-mesh for the density of states): 20 s on 16 vCPUs (AMD EPYC).", "Together these used 26 vCPU-minutes."]}}